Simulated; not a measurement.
{"formula": "CsKBaCdBi2", "space_group": "Pmc2_1", "property": "electric field gradients and quadrupole couplings", "method": {"name": "r²SCAN+rVV10", "program": "dft", "known_error": "In our tests on 74 crystals, 83 quadrupole couplings of various elements lay typically 10% from the measured ones, and within 25% four times in five, though small ones can be far off."}, "notes": ["The gradients are for atoms at rest. Vzz is the tensor's principal value of largest size. A coupling is the size of eQVzz/h, for the isotope's tabulated quadrupole moment Q (Stone, IAEA, INDC(NDS)-0833, 2021, and for Bi arXiv:2503.19488). A site's number counts its element's sites in the structure's order. The gradients are calculated with harder PAW data than usual, which can change the gradients at elements other than Bi by about a tenth.", "Spin–orbit coupling is left out, which can move the gradients at and beside Bi. In our tests it moved some heavy elements' by next to nothing, and Bi's in Bi₂Se₃ by over half."], "caution": "Some of these results are doubtful; see the notes after them.", "structure": {"cell": {"a": 5.22, "b": 10.832, "c": 8.604}, "sites": [["Cs", "2a", 0, 0.1478, 0], ["K", "2b", 0.5, 0.1261, 0.3335], ["Ba", "2a", 0, 0.4629, 0.328], ["Cd", "2b", 0.5, 0.3369, 0.6774], ["Bi", "2a", 0, 0.2058, 0.5838], ["Bi", "2b", 0.5, 0.3935, 0.0439]], "relaxed_in": "r²SCAN+rVV10", "starting_structure": "a calculated one from the Open Quantum Materials Database"}, "values": {"sites": {"Cs": {"Vzz_1e21_V_per_m2": -8.67, "asymmetry": 0.85, "isotope": "133Cs", "quadrupole_coupling_size_MHz": 0.719, "highest_NQR_line_MHz": 0.142}, "K": {"Vzz_1e21_V_per_m2": -0.95, "asymmetry": 0.54, "isotope": "39K", "quadrupole_coupling_size_MHz": 1.38, "highest_NQR_line_MHz": 0.724}, "Ba": {"Vzz_1e21_V_per_m2": 3.62, "asymmetry": 0.22, "isotope": "137Ba", "quadrupole_coupling_size_MHz": 20.7, "highest_NQR_line_MHz": 10.4}, "Cd": {"Vzz_1e21_V_per_m2": -3.38, "asymmetry": 0.6}, "Bi1": {"Vzz_1e21_V_per_m2": -48.1, "asymmetry": 0.84, "Vzz_axis": "at 88° to its shortest bond (to Cd)", "isotope": "209Bi", "quadrupole_coupling_size_MHz": 491, "highest_NQR_line_MHz": 76.9}, "Bi2": {"Vzz_1e21_V_per_m2": -54.2, "asymmetry": 0.86, "Vzz_axis": "along a", "isotope": "209Bi", "quadrupole_coupling_size_MHz": 553, "highest_NQR_line_MHz": 86.3}}}, "ground_state": {"method": "r²SCAN+rVV10", "program": "dft", "energy_above_hull_meV_per_atom": 28, "magnetic_order": "none"}, "notes_on_the_results": {"notes": ["By Löwdin's projections, Bi1's p orbital along the axis of Vzz holds 1.48 electrons, and the two across it 1.37 each on average; Bi2's p orbital along the axis of Vzz holds 1.40 electrons, and the two across it 1.32 each on average. These counts move charge from anions to cations, so they compare only between sites with like neighbours, and to about 0.03 electron. In our tests an imbalance of under 0.2 electron followed the gradient poorly.", "At Cs, K, Ba and Cd, a coarser mesh of k-points may change the gradient by up to a quarter, or by 0.04 × 10²¹ V/m² where it is small.", "Where the asymmetry is near 1, Vzz's sign and axis say little.", "The remaining notes are on the crystal's structure and ground state.", "The ground state's bands, in r²SCAN+rVV10, touch or overlap only slightly, and that functional can close a real gap."]}, "run_times": {"this_property": ["r²SCAN+rVV10 single point with electric field gradients, 2 runs (12 atoms, 800 eV cutoff): 92 s (200 k-points) and 3.2 min (360 k-points) on 16 vCPUs (Intel Xeon).", "r²SCAN+rVV10 single point (12 atoms, 200 k-points): 47 s on 16 vCPUs (Intel Xeon).", "Together these used 88 vCPU-minutes."]}}